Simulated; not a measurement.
{"material": "amorphous Y₀.₆La₀.₄O₁.₅ on InAs", "family": "amorphous insulators on silicon, germanium and other cubic channels", "design": {"channel": "InAs", "host": "Y", "guest": "La", "share": 0.4, "nitrogen": 0}, "what": "one periodic stack of amorphous Y₀.₆La₀.₄O₁.₅ and InAs(001), with two interfaces", "formula": "In48La23Y35As40O99", "method": "A stack is periodic, with two abrupt interfaces on InAs(001), and has no native oxide, interlayer, hydrogen or fixed charge. Both of the channel's faces end in In. The insulator has just enough extra anions to take the electrons of the faces' cut bonds. The insulator was melted and quenched between the faces by the learned potential PET-MAD, with every mass set to 25 u, under restraints that keep the channel whole, its back bonds free of anions, the anions apart and the film unpolarised. Then r²SCAN relaxed it for up to about eight steps at one k-point, with the channel's inner planes held, and lined up the two sides by the potentials at their atoms. The insulator's edges are medians over 6 cells of the glass alone, which PET-MAD quenched and r²SCAN relaxed. They are from PBE0 with 1/ε∞ of exact exchange, in one snapshot of PET-MAD's zero-point and 300 K vibrations. The channel's edges are HSE06's at r²SCAN's lattice, with the valence edge raised as spin–orbit coupling raises r²SCAN's. The code is our DFT code, but for the channel's lattice and spin–orbit shift and the glass's ε∞, which are VASP's.", "check_against_measurements": {"summary": "This method failed its check, against internal photoemission from one group on 12 channels and photoemission from seven groups on silicon. Between channels, a change in the insulator's conduction edge over the channel's valence edge was 0.68 eV off (root mean square), where 0.5 was allowed and predicting no change gives 0.70. A change of insulator was 0.69 eV off for electrons, against 0.64, and 0.87 for holes, against 0.92. Without silica, both were about twice as far off as predicting no change. Against internal photoemission, the conduction edges of insulators other than silica lay 0.5 eV too low on silicon, on average, and 0.5 eV too high on germanium. Barriers for holes were 0.7 eV too high on average, and Al₂O₃'s and HfO₂'s on silicon 0.9 to 2.3 eV too high. Nine of the alloy channels weren't compared, SiGe among them. The channel's gap, which the barrier for electrons subtracts, is unchecked, as are the density, the permittivity and the bonds.", "properties": {}}, "caveats": ["The potential feels no long-range field, and it sets where the ions near the interface end up, and so the interface's dipole. Melting eight pairs again in r²SCAN moved their mean barriers by up to 0.7 eV, and the standard errors leave that out.", "A stack has a gap if r²SCAN gives it over 0.3 eV at its one k-point. The others are averaged in, and the mean is unsound if they are the majority.", "By our own rule, a cell is partly crystallised if its cations' strongest Bragg peak is over half a perfect crystal's. Glassy ones have 0.15 to 0.4 of it, and some lie between.", "The hybrid's gaps of these glasses can miss those of real films by about 2 eV either way. Silica's is 9.9 eV against a measured 8.9 (Afanas'ev and Stesmans, 2000)."], "this_stack": {"electron_barrier_ev": 3.368, "hole_barrier_ev": 1.723, "r2scan_gap_at_one_k_point_ev": 1.141}, "mean_of_all_stacks": {"electron_barrier_ev": 3.129, "hole_barrier_ev": 1.969, "percent_with_a_gap": 100.0}, "partly_crystallised": false, "strongest_bragg_peak_of_the_cations": 0.196, "mean_atom_of_the_channel_faces": {"bonds_to_insulator_anions": 2.062, "bonds_to_insulator_cations": 0.125, "bonds_along_the_face": 0.0, "share_with_under_four_bonds": 0.062}, "largest_force_left_ev_angstrom": 0.09, "quench_ps": 13.8, "structure_from_learned_potential": {"lattice_angstrom": [[12.219, 0.0, 0.0], [0.0, 12.219, 0.0], [0.0, 0.0, 34.73]], "sites_fractional": [["In", 0.9836, 0.9783, 0.4513], ["In", 0.2709, 0.2686, 0.4404], ["In", 0.0243, 0.5531, 0.4352], ["In", 0.2565, 0.7501, 0.443], ["In", 0.5326, 0.9895, 0.4446], ["In", 0.7341, 0.2247, 0.4469], ["In", 0.4942, 0.4672, 0.4334], ["In", 0.783, 0.7565, 0.431], ["As", 0.1329, 0.3875, 0.3982], ["As", 0.381, 0.1138, 0.4027], ["As", 0.1255, 0.8784, 0.4001], ["As", 0.3859, 0.6294, 0.3993], ["As", 0.6349, 0.3561, 0.3943], ["As", 0.8839, 0.1238, 0.4042], ["As", 0.6388, 0.875, 0.3935], ["As", 0.8849, 0.625, 0.3864], ["In", 0.005, 0.2547, 0.3548], ["In", 0.25, 0.0014, 0.3542], ["In", 0.0126, 0.7635, 0.3495], ["In", 0.2557, 0.5058, 0.3519], ["In", 0.4944, 0.2405, 0.3523], ["In", 0.7605, 0.0088, 0.3522], ["In", 0.5041, 0.7538, 0.3515], ["In", 0.7458, 0.4931, 0.3499], ["As", 0.125, 0.125, 0.3078], ["As", 0.375, 0.375, 0.3078], ["As", 0.125, 0.625, 0.3078], ["As", 0.375, 0.875, 0.3078], ["As", 0.625, 0.125, 0.3078], ["As", 0.875, 0.375, 0.3078], ["As", 0.625, 0.625, 0.3078], ["As", 0.875, 0.875, 0.3078], ["In", 0.0, 0.0, 0.2639], ["In", 0.25, 0.25, 0.2639], ["In", 0.0, 0.5, 0.2639], ["In", 0.25, 0.75, 0.2639], ["In", 0.5, 0.0, 0.2639], ["In", 0.75, 0.25, 0.2639], ["In", 0.5, 0.5, 0.2639], ["In", 0.75, 0.75, 0.2639], ["As", 0.125, 0.375, 0.2199], ["As", 0.375, 0.125, 0.2199], ["As", 0.125, 0.875, 0.2199], ["As", 0.375, 0.625, 0.2199], ["As", 0.625, 0.375, 0.2199], ["As", 0.875, 0.125, 0.2199], ["As", 0.625, 0.875, 0.2199], ["As", 0.875, 0.625, 0.2199], ["In", 0.0, 0.25, 0.1759], ["In", 0.25, 0.0, 0.1759], ["In", 0.0, 0.75, 0.1759], ["In", 0.25, 0.5, 0.1759], ["In", 0.5, 0.25, 0.1759], ["In", 0.75, 0.0, 0.1759], ["In", 0.5, 0.75, 0.1759], ["In", 0.75, 0.5, 0.1759], ["As", 0.125, 0.125, 0.1319], ["As", 0.375, 0.375, 0.1319], ["As", 0.125, 0.625, 0.1319], ["As", 0.375, 0.875, 0.1319], ["As", 0.625, 0.125, 0.1319], ["As", 0.875, 0.375, 0.1319], ["As", 0.625, 0.625, 0.1319], ["As", 0.875, 0.875, 0.1319], ["In", 0.9959, 0.0055, 0.089], ["In", 0.2441, 0.2531, 0.09], ["In", 0.9979, 0.4986, 0.085], ["In", 0.2516, 0.7474, 0.0899], ["In", 0.5023, 0.0, 0.0891], ["In", 0.752, 0.2525, 0.0873], ["In", 0.4963, 0.511, 0.0886], ["In", 0.7565, 0.7422, 0.087], ["As", 0.1267, 0.363, 0.0397], ["As", 0.3711, 0.1283, 0.0485], ["As", 0.134, 0.8826, 0.0501], ["As", 0.3775, 0.6366, 0.0409], ["As", 0.6285, 0.3929, 0.0446], ["As", 0.8842, 0.1367, 0.0413], ["As", 0.6293, 0.877, 0.0452], ["As", 0.8708, 0.6158, 0.0377], ["In", 0.0432, 0.208, 0.991], ["In", 0.2572, 0.9997, 0.003], ["In", 0.0024, 0.7666, 0.0087], ["In", 0.2776, 0.4787, 0.0038], ["In", 0.4793, 0.2746, 0.0112], ["In", 0.7713, 0.9913, 0.0041], ["In", 0.4771, 0.7942, 0.9994], ["In", 0.7178, 0.496, 0.9844], ["O", 0.0131, 0.3507, 0.6483], ["O", 0.5313, 0.993, 0.5653], ["La", 0.9133, 0.0127, 0.5778], ["O", 0.5394, 0.97, 0.8868], ["O", 0.4052, 0.4711, 0.7934], ["Y", 0.3657, 0.5671, 0.8462], ["Y", 0.4551, 0.0347, 0.7977], ["La", 0.8297, 0.4422, 0.782], ["O", 0.6518, 0.4001, 0.9397], ["O", 0.7043, 0.0126, 0.9488], ["Y", 0.914, 0.1723, 0.7233], ["Y", 0.7226, 0.6903, 0.7113], ["La", 0.3664, 0.6337, 0.5861], ["La", 0.6002, 0.8552, 0.6108], ["La", 0.8264, 0.4299, 0.6812], ["O", 0.5996, 0.8151, 0.6814], ["O", 0.3825, 0.3698, 0.9713], ["Y", 0.0258, 0.9789, 0.8067], ["O", 0.9286, 0.0338, 0.7598], ["O", 0.8311, 0.919, 0.8223], ["La", 0.1513, 0.4511, 0.5075], ["O", 0.7787, 0.9636, 0.5363], ["Y", 0.9792, 0.2505, 0.8771], ["O", 0.6198, 0.1978, 0.8914], ["Y", 0.8848, 0.76, 0.8516], ["O", 0.5876, 0.9129, 0.7742], ["Y", 0.8068, 0.7932, 0.5234], ["La", 0.1111, 0.1345, 0.6466], ["O", 0.5612, 0.0433, 0.6496], ["O", 0.9488, 0.2357, 0.9439], ["La", 0.56, 0.6689, 0.5057], ["O", 0.4081, 0.3985, 0.8767], ["O", 0.2884, 0.7815, 0.6654], ["O", 0.0201, 0.1752, 0.5779], ["Y", 0.25, 0.9149, 0.7201], ["O", 0.7955, 0.242, 0.7796], ["Y", 0.2384, 0.8854, 0.6142], ["Y", 0.1559, 0.6667, 0.673], ["Y", 0.4459, 0.7057, 0.6858], ["O", 0.2506, 0.2999, 0.673], ["O", 0.56, 0.7535, 0.9508], ["Y", 0.1052, 0.807, 0.5151], ["O", 0.782, 0.1546, 0.591], ["Y", 0.0369, 0.5361, 0.8446], ["O", 0.0436, 0.983, 0.5093], ["O", 0.1431, 0.94, 0.8708], ["Y", 0.4649, 0.3123, 0.8161], ["Y", 0.2543, 0.3871, 0.9136], ["La", 0.7589, 0.2228, 0.9368], ["O", 0.396, 0.8836, 0.8265], ["Y", 0.105, 0.3761, 0.7016], ["O", 0.7477, 0.665, 0.4808], ["La", 0.7148, 0.5091, 0.8789], ["O", 0.305, 0.7179, 0.8825], ["Y", 0.7845, 0.4757, 0.4936], ["O", 0.5878, 0.4869, 0.4833], ["O", 0.8012, 0.4944, 0.5523], ["O", 0.6366, 0.3925, 0.8292], ["O", 0.1776, 0.753, 0.5699], ["O", 0.5237, 0.8729, 0.4869], ["O", 0.9646, 0.4722, 0.4823], ["O", 0.3102, 0.6786, 0.7975], ["La", 0.9419, 0.8761, 0.6683], ["O", 0.8561, 0.5867, 0.7409], ["O", 0.1902, 0.9396, 0.7817], ["O", 0.4055, 0.8337, 0.7313], ["O", 0.1147, 0.5511, 0.7159], ["O", 0.5687, 0.6517, 0.7415], ["O", 0.9632, 0.3491, 0.7409], ["O", 0.0168, 0.7941, 0.8077], ["Y", 0.5035, 0.3052, 0.9205], ["La", 0.6558, 0.1136, 0.5372], ["O", 0.2015, 0.5172, 0.9535], ["Y", 0.5077, 0.0494, 0.9401], ["Y", 0.2257, 0.8172, 0.8275], ["O", 0.692, 0.0575, 0.7203], ["O", 0.5213, 0.5311, 0.5592], ["La", 0.4195, 0.1084, 0.6032], ["O", 0.77, 0.2448, 0.6913], ["La", 0.8854, 0.3313, 0.5802], ["O", 0.3951, 0.0617, 0.7373], ["O", 0.1981, 0.5121, 0.8738], ["O", 0.3936, 0.9303, 0.9744], ["O", 0.2942, 0.4463, 0.5536], ["O", 0.1877, 0.2646, 0.4931], ["O", 0.9283, 0.0791, 0.6695], ["Y", 0.7213, 0.2363, 0.8387], ["O", 0.5159, 0.6589, 0.8407], ["O", 0.0663, 0.9553, 0.6192], ["O", 0.3498, 0.1727, 0.82], ["O", 0.372, 0.3885, 0.4653], ["O", 0.8898, 0.8784, 0.9846], ["O", 0.8438, 0.8155, 0.7279], ["O", 0.4745, 0.2981, 0.7456], ["La", 0.7529, 0.7756, 0.9445], ["O", 0.0059, 0.7071, 0.6421], ["O", 0.6819, 0.4185, 0.7354], ["O", 0.7518, 0.5975, 0.6615], ["O", 0.6683, 0.7331, 0.5608], ["La", 0.4912, 0.7914, 0.8866], ["O", 0.764, 0.3944, 0.6226], ["O", 0.7914, 0.9322, 0.6287], ["O", 0.8162, 0.3514, 0.8817], ["O", 0.3685, 0.559, 0.7125], ["O", 0.1066, 0.1871, 0.7235], ["Y", 0.3962, 0.8831, 0.5323], ["O", 0.8934, 0.841, 0.4663], ["Y", 0.0444, 0.6372, 0.5876], ["O", 0.407, 0.8282, 0.5953], ["O", 0.1522, 0.2577, 0.897], ["O", 0.9585, 0.7504, 0.5486], ["La", 0.4624, 0.3804, 0.5285], ["O", 0.7626, 0.2927, 0.5008], ["O", 0.9948, 0.3677, 0.8274], ["Y", 0.5367, 0.9645, 0.7084], ["Y", 0.6524, 0.2331, 0.7419], ["La", 0.1951, 0.3831, 0.6083], ["La", 0.1645, 0.1263, 0.5382], ["O", 0.0264, 0.6819, 0.883], ["La", 0.0369, 0.9314, 0.9279], ["Y", 0.1688, 0.6607, 0.9176], ["O", 0.8817, 0.8755, 0.9023], ["Y", 0.7411, 0.1012, 0.6517], ["Y", 0.7716, 0.945, 0.7634], ["O", 0.3927, 0.7029, 0.5261], ["O", 0.5121, 0.647, 0.631], ["Y", 0.3154, 0.2248, 0.7254], ["Y", 0.0842, 0.2703, 0.7854], ["O", 0.2584, 0.8606, 0.4878], ["O", 0.1969, 0.5691, 0.6222], ["O", 0.0932, 0.5811, 0.791], ["O", 0.5714, 0.1963, 0.97], ["O", 0.0952, 0.804, 0.7132], ["O", 0.5079, 0.227, 0.5632], ["Y", 0.51, 0.48, 0.7414], ["O", 0.2457, 0.2024, 0.595], ["O", 0.2853, 0.9989, 0.5645], ["O", 0.1019, 0.7796, 0.9597], ["O", 0.2199, 0.3553, 0.7583], ["O", 0.0569, 0.4564, 0.5655], ["Y", 0.9989, 0.6965, 0.7537], ["O", 0.8411, 0.1322, 0.8762], ["O", 0.2553, 0.0174, 0.6639], ["O", 0.5828, 0.1666, 0.803], ["O", 0.6166, 0.1188, 0.4694], ["Y", 0.4809, 0.7593, 0.7848], ["La", 0.6734, 0.5585, 0.6005], ["Y", 0.2488, 0.5384, 0.7607], ["O", 0.1313, 0.0705, 0.971], ["La", 0.7291, 0.9776, 0.8755], ["O", 0.7768, 0.5912, 0.9419], ["O", 0.7023, 0.7728, 0.8812], ["O", 0.3848, 0.1645, 0.9174], ["La", 0.2476, 0.1117, 0.8711], ["O", 0.1343, 0.6474, 0.4718], ["O", 0.0729, 0.1455, 0.8309], ["O", 0.8518, 0.5791, 0.8372]]}, "structure_after_r2scan": {"lattice_angstrom": [[12.219, 0.0, 0.0], [0.0, 12.219, 0.0], [0.0, 0.0, 34.73]], "sites_fractional": [["In", 0.9786, 0.9706, 0.4485], ["In", 0.2591, 0.2646, 0.4384], ["In", 0.0129, 0.5555, 0.4332], ["In", 0.2705, 0.7258, 0.4591], ["In", 0.5203, 0.9856, 0.4424], ["In", 0.7272, 0.2189, 0.4469], ["In", 0.4895, 0.4623, 0.4304], ["In", 0.7781, 0.7522, 0.4301], ["As", 0.1242, 0.3881, 0.3972], ["As", 0.3728, 0.1116, 0.4012], ["As", 0.1315, 0.8655, 0.4036], ["As", 0.3794, 0.6284, 0.4004], ["As", 0.6339, 0.3513, 0.3932], ["As", 0.8792, 0.121, 0.4036], ["As", 0.6357, 0.8737, 0.393], ["As", 0.8803, 0.6287, 0.383], ["In", 0.0012, 0.2522, 0.355], ["In", 0.2415, 0.9934, 0.3554], ["In", 0.0167, 0.7683, 0.3504], ["In", 0.2531, 0.5046, 0.3528], ["In", 0.4906, 0.2371, 0.3526], ["In", 0.7582, 0.0068, 0.3524], ["In", 0.5003, 0.7507, 0.3526], ["In", 0.743, 0.4907, 0.3502], ["As", 0.125, 0.125, 0.3078], ["As", 0.375, 0.375, 0.3078], ["As", 0.125, 0.625, 0.3078], ["As", 0.375, 0.875, 0.3078], ["As", 0.625, 0.125, 0.3078], ["As", 0.875, 0.375, 0.3078], ["As", 0.625, 0.625, 0.3078], ["As", 0.875, 0.875, 0.3078], ["In", 0.0, 0.0, 0.2639], ["In", 0.25, 0.25, 0.2639], ["In", 0.0, 0.5, 0.2639], ["In", 0.25, 0.75, 0.2639], ["In", 0.5, 0.0, 0.2639], ["In", 0.75, 0.25, 0.2639], ["In", 0.5, 0.5, 0.2639], ["In", 0.75, 0.75, 0.2639], ["As", 0.125, 0.375, 0.2199], ["As", 0.375, 0.125, 0.2199], ["As", 0.125, 0.875, 0.2199], ["As", 0.375, 0.625, 0.2199], ["As", 0.625, 0.375, 0.2199], ["As", 0.875, 0.125, 0.2199], ["As", 0.625, 0.875, 0.2199], ["As", 0.875, 0.625, 0.2199], ["In", 0.0, 0.25, 0.1759], ["In", 0.25, 0.0, 0.1759], ["In", 0.0, 0.75, 0.1759], ["In", 0.25, 0.5, 0.1759], ["In", 0.5, 0.25, 0.1759], ["In", 0.75, 0.0, 0.1759], ["In", 0.5, 0.75, 0.1759], ["In", 0.75, 0.5, 0.1759], ["As", 0.125, 0.125, 0.1319], ["As", 0.375, 0.375, 0.1319], ["As", 0.125, 0.625, 0.1319], ["As", 0.375, 0.875, 0.1319], ["As", 0.625, 0.125, 0.1319], ["As", 0.875, 0.375, 0.1319], ["As", 0.625, 0.625, 0.1319], ["As", 0.875, 0.875, 0.1319], ["In", 0.9961, 0.0047, 0.0882], ["In", 0.2406, 0.2548, 0.0886], ["In", 0.9957, 0.5001, 0.0841], ["In", 0.25, 0.748, 0.0889], ["In", 0.5004, 0.0009, 0.0883], ["In", 0.752, 0.2512, 0.0867], ["In", 0.4946, 0.5115, 0.0878], ["In", 0.7557, 0.7422, 0.0861], ["As", 0.1161, 0.3574, 0.0376], ["As", 0.3628, 0.123, 0.0476], ["As", 0.1298, 0.88, 0.0481], ["As", 0.371, 0.6316, 0.0396], ["As", 0.6196, 0.3853, 0.0433], ["As", 0.8785, 0.1302, 0.0402], ["As", 0.6222, 0.8734, 0.0444], ["As", 0.8635, 0.6117, 0.037], ["In", 0.0301, 0.1985, 0.9872], ["In", 0.2497, 0.9973, 1.0], ["In", 0.9921, 0.7644, 0.0079], ["In", 0.2666, 0.4744, 0.0017], ["In", 0.4662, 0.2704, 0.0089], ["In", 0.7608, 0.9871, 0.0017], ["In", 0.4686, 0.7912, 0.9982], ["In", 0.691, 0.4847, 0.9815], ["O", 0.981, 0.3494, 0.6458], ["O", 0.5048, 0.9908, 0.5617], ["La", 0.89, 0.0088, 0.576], ["O", 0.5264, 0.9503, 0.8856], ["O", 0.3748, 0.4626, 0.7908], ["Y", 0.3402, 0.5583, 0.8438], ["Y", 0.426, 0.0267, 0.7948], ["La", 0.8047, 0.434, 0.7799], ["O", 0.6241, 0.3973, 0.9356], ["O", 0.6905, 0.01, 0.9473], ["Y", 0.883, 0.1637, 0.722], ["Y", 0.6922, 0.684, 0.7098], ["La", 0.3341, 0.6267, 0.5816], ["La", 0.5761, 0.8545, 0.6085], ["La", 0.7926, 0.4236, 0.68], ["O", 0.5682, 0.8065, 0.6775], ["O", 0.3677, 0.3637, 0.969], ["Y", 0.9995, 0.9689, 0.8054], ["O", 0.8982, 0.028, 0.76], ["O", 0.8009, 0.9011, 0.8202], ["La", 0.1222, 0.4433, 0.5063], ["O", 0.7557, 0.961, 0.533], ["Y", 0.9548, 0.2397, 0.874], ["O", 0.5966, 0.1813, 0.89], ["Y", 0.864, 0.7461, 0.8497], ["O", 0.558, 0.9041, 0.7701], ["Y", 0.7824, 0.7907, 0.5224], ["La", 0.0854, 0.1257, 0.6458], ["O", 0.5349, 0.0344, 0.6466], ["O", 0.9287, 0.2083, 0.9409], ["La", 0.5402, 0.6638, 0.5043], ["O", 0.3804, 0.3879, 0.8735], ["O", 0.2635, 0.773, 0.6607], ["O", 0.9977, 0.1726, 0.5765], ["Y", 0.2225, 0.9084, 0.7184], ["O", 0.7644, 0.2352, 0.7773], ["Y", 0.2119, 0.8787, 0.6116], ["Y", 0.1314, 0.659, 0.671], ["Y", 0.4172, 0.6952, 0.6831], ["O", 0.2181, 0.2904, 0.6707], ["O", 0.5457, 0.7396, 0.9499], ["Y", 0.0738, 0.8042, 0.5122], ["O", 0.757, 0.1485, 0.5895], ["Y", 0.0131, 0.5217, 0.8432], ["O", 0.0206, 0.9832, 0.5079], ["O", 0.1165, 0.9327, 0.8692], ["Y", 0.4348, 0.3038, 0.8133], ["Y", 0.2319, 0.3796, 0.9119], ["La", 0.7373, 0.2196, 0.9339], ["O", 0.37, 0.8759, 0.8243], ["Y", 0.0739, 0.369, 0.6996], ["O", 0.7277, 0.6644, 0.4783], ["La", 0.69, 0.5091, 0.8765], ["O", 0.2834, 0.7096, 0.8805], ["Y", 0.7653, 0.4722, 0.4932], ["O", 0.5751, 0.4829, 0.4814], ["O", 0.7786, 0.4943, 0.5517], ["O", 0.6051, 0.3842, 0.8297], ["O", 0.1519, 0.7471, 0.5663], ["O", 0.4943, 0.8664, 0.4824], ["O", 0.9415, 0.471, 0.4772], ["O", 0.2811, 0.6699, 0.7957], ["La", 0.9154, 0.8678, 0.6666], ["O", 0.8268, 0.5791, 0.7379], ["O", 0.1639, 0.9324, 0.7799], ["O", 0.3755, 0.8254, 0.7285], ["O", 0.085, 0.544, 0.7137], ["O", 0.5364, 0.6442, 0.7384], ["O", 0.9344, 0.339, 0.7386], ["O", 0.9948, 0.7852, 0.8052], ["Y", 0.4806, 0.2974, 0.9167], ["La", 0.6342, 0.1119, 0.5357], ["O", 0.1879, 0.5132, 0.9519], ["Y", 0.4941, 0.0444, 0.9361], ["Y", 0.1997, 0.8094, 0.826], ["O", 0.6647, 0.0491, 0.7178], ["O", 0.4931, 0.5339, 0.5541], ["La", 0.3955, 0.1085, 0.6008], ["O", 0.7409, 0.2367, 0.6893], ["La", 0.8594, 0.3271, 0.5807], ["O", 0.367, 0.0534, 0.7344], ["O", 0.1749, 0.5034, 0.8721], ["O", 0.3853, 0.9254, 0.9721], ["O", 0.2676, 0.444, 0.5507], ["O", 0.1769, 0.2586, 0.4908], ["O", 0.9002, 0.07, 0.6679], ["Y", 0.6925, 0.2298, 0.8366], ["O", 0.4905, 0.6509, 0.8375], ["O", 0.0418, 0.9481, 0.6169], ["O", 0.32, 0.1643, 0.8167], ["O", 0.3673, 0.3794, 0.46], ["O", 0.877, 0.8725, 0.9826], ["O", 0.8145, 0.8094, 0.7254], ["O", 0.4435, 0.2906, 0.7424], ["La", 0.7393, 0.7592, 0.9434], ["O", 0.9831, 0.7018, 0.6398], ["O", 0.6499, 0.4101, 0.7332], ["O", 0.7187, 0.5928, 0.6598], ["O", 0.6427, 0.7304, 0.5584], ["La", 0.4708, 0.7757, 0.8856], ["O", 0.7292, 0.3892, 0.621], ["O", 0.7642, 0.9243, 0.626], ["O", 0.7928, 0.3413, 0.8801], ["O", 0.3357, 0.5524, 0.7107], ["O", 0.0766, 0.1772, 0.7207], ["Y", 0.3716, 0.8845, 0.53], ["O", 0.8913, 0.8311, 0.466], ["Y", 0.0182, 0.6335, 0.5852], ["O", 0.3827, 0.8142, 0.588], ["O", 0.127, 0.2522, 0.8956], ["O", 0.9324, 0.7543, 0.5487], ["La", 0.435, 0.3778, 0.5256], ["O", 0.7503, 0.2887, 0.5001], ["O", 0.9689, 0.3554, 0.8243], ["Y", 0.5087, 0.9556, 0.7061], ["Y", 0.6219, 0.2256, 0.7397], ["La", 0.1653, 0.3768, 0.6066], ["La", 0.1424, 0.1211, 0.5365], ["O", 0.0049, 0.6689, 0.8804], ["La", 0.015, 0.9281, 0.9272], ["Y", 0.1472, 0.653, 0.9156], ["O", 0.8607, 0.8639, 0.9001], ["Y", 0.7148, 0.093, 0.6502], ["Y", 0.7428, 0.9366, 0.7617], ["O", 0.3552, 0.692, 0.512], ["O", 0.4739, 0.6266, 0.6287], ["Y", 0.2856, 0.216, 0.7229], ["Y", 0.058, 0.2577, 0.7828], ["O", 0.229, 0.8685, 0.4884], ["O", 0.17, 0.5645, 0.6189], ["O", 0.0614, 0.5682, 0.7888], ["O", 0.553, 0.1926, 0.967], ["O", 0.0696, 0.795, 0.711], ["O", 0.4852, 0.2256, 0.5594], ["Y", 0.4788, 0.4725, 0.7389], ["O", 0.227, 0.2031, 0.5911], ["O", 0.2634, 0.9958, 0.5641], ["O", 0.0839, 0.7746, 0.9571], ["O", 0.1905, 0.3464, 0.7553], ["O", 0.0287, 0.4516, 0.5628], ["Y", 0.9719, 0.6865, 0.7514], ["O", 0.8172, 0.1235, 0.8712], ["O", 0.2295, 0.0099, 0.6615], ["O", 0.5528, 0.1598, 0.8004], ["O", 0.607, 0.1133, 0.4666], ["Y", 0.4507, 0.7523, 0.7821], ["La", 0.6418, 0.5519, 0.5996], ["Y", 0.2181, 0.5294, 0.7591], ["O", 0.1232, 0.0647, 0.9678], ["La", 0.7142, 0.9689, 0.8748], ["O", 0.7662, 0.5755, 0.9419], ["O", 0.6905, 0.731, 0.8814], ["O", 0.3646, 0.1543, 0.9143], ["La", 0.2211, 0.1046, 0.8692], ["O", 0.1192, 0.639, 0.4733], ["O", 0.0489, 0.136, 0.8291], ["O", 0.8304, 0.5671, 0.834]]}, "definitions": "The barrier for holes is the channel's valence edge less the insulator's, and that for electrons is the insulator's conduction edge less the channel's. By our own rule, the glass's valence edge passes over one filled level for every 20 anions, which in oxides usually puts it 0.2 to 0.7 eV under the highest, and with nitrogen can put it further. Its conduction edge passes over up to as many empty levels that are spread over fewer than ten atoms.", "run_times": ["r²SCAN and HSE06 on the channel's crystal in our DFT code (8 atoms): 52 s on 16 vCPUs (AMD EPYC).", "melt, quench and vibrations of the glass with PET-MAD, 6 runs (95 atoms): 1,734 to 2,114 s each on 4 vCPUs (AMD EPYC).", "r²SCAN relaxation of the glass in our DFT code, 6 runs (95 atoms): 116 to 530 s each on 16 vCPUs (AMD EPYC, Intel Xeon).", "levels of the glass in our DFT code, once with HSE06 and twice with dielectric-dependent PBE0, 6 runs (95 atoms): 254 to 1,457 s each on 16 vCPUs (AMD EPYC, Intel Xeon).", "melt and quench of the insulator on the channel with PET-MAD, 10 runs (245 atoms): 675 to 1,575 s each on 16 vCPUs (AMD EPYC, Intel Xeon).", "r²SCAN relaxation of the stack in our DFT code, 10 runs (245 atoms): 369 to 1,183 s each on 16 vCPUs (AMD EPYC, Intel Xeon)."]}